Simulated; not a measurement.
{"formula": "Sr2Ir3Sb4", "space_group": "Fmmm", "property": "optical response and colour of a metal", "method": {"name": "r²SCAN", "program": "dft", "known_error": "In our tests on 21 metals, its reflectance near 633 nm missed the measured one by 4 percentage points in the median, but by 19 to 28 in copper, TiN and AuAl₂, and in an earlier test by 38 in VN."}, "notes": ["The spectrum is that of independent particles, without local fields or spin–orbit coupling. The free electrons' damping isn't calculated, but taken as 0.1 eV. The transitions between bands are smeared by 0.1 eV, and their lifetimes, which would smooth peaks and dips, are left out.", "A reflectance is a flat surface's at normal incidence, and the colour is that of its mirror reflection in daylight. They and ε are means over polarisations. The film is free-standing and has that mean ε, and the sunlight is AM1.5G. The sphere is far smaller than the wavelength, and a value for a range is a mean over photon energy.", "The lowest plasmon is taken as the first energy at which ε₁ rises through zero with an ε₂ under 2, or under 5 if that zero is sharp. The strongest peak of energy loss can lie far higher. Over 8 eV ε₁ often grazes zero, so the plasmon can be many eV wide, and another zero could have counted. Its energy hasn't been tested against measurement."], "values": {"unscreened_plasma_energy_of_free_electrons_eV": 2.52, "least_unscreened_plasma_energy_over_polarisations_eV": 1.78, "polarisation_of_plasmon_and_onset": "along c", "lowest_plasmon_eV": 14.87, "interband_onset_eV": null, "reflectance_percent": {"450 nm": 52, "550 nm": 47, "633 nm": 48, "650 nm": 47}, "permittivity_at_633_nm": {"ε1": 12, "ε2": 19}, "interband_ε2": {"0.5 eV": 9.7, "0.75 eV": 12, "1 eV": 12, "1.25 eV": 18, "1.5 eV": 17, "2 eV": 19, "3 eV": 16, "5 eV": 7.7}, "colour_CIELAB": {"L*": 75, "a*": 0, "b*": -4, "C*": 4}, "sunlight_absorbed_by_an_opaque_piece_percent": 52, "daylight_through_a_10_nm_film_percent": 22, "width_of_hyperbolic_range_eV": 0.0, "absorption_of_a_small_sphere_in_water_um2_per_um3": {"400 to 700 nm": 11, "700 to 1350 nm": 3.9}, "mean_interband_ε2_from_800_to_2500_nm": 14}, "structure": {"cell": {"a": 5.964, "b": 10.538, "c": 13.769}, "sites": [["Sr", "8i", 0, 0, 0.3731], ["Ir", "4a", 0, 0, 0], ["Ir", "8e", 0.25, 0.25, 0], ["Sb", "16m", 0, 0.1608, 0.1459]], "relaxed_in": "r²SCAN", "starting_structure": "a calculated one from the Alexandria database"}, "ground_state": {"method": "r²SCAN", "program": "dft", "energy_above_hull_meV_per_atom": 129, "magnetic_order": "none"}, "notes_on_the_results": {"notes": ["The free electrons' plasma energy is 2.52 eV (1.8 along a, 1.9 along b and 3.5 along c). The plasmon is given for light polarised along c, where the crystal conducts best. That polarisation's ε₁ first rises through zero at 0.65 eV, but with an ε₂ of 15 that is too damped to count as a plasmon. The lowest zero that is sharp, or has little loss, is the plasmon at 14.87 eV.", "Up to 8 eV, the mean ε₂ of the transitions between bands has a local peak of 23 at 2.6 eV. For light polarised along c, the ε₂ of the transitions between bands is already over 1 at 0.3 eV, the lowest energy that is looked at, so no onset is given. A clear window, in which it stays under 1 just above the plasmon, is looked for only where the plasmon lies under 5 eV.", "At 633 nm, depending on the polarisation, it reflects 46% along a, 50% along b and 47% along c, a contrast of 5 points by the unrounded values.", "The absorption of a small sphere of it in water has no strong, clear peak between 0.5 and 5 eV, but rises to 55 μm² per μm³ by 5 eV. The sphere's plasmon needs ε₁ near −3.5 and a small ε₂.", "From 2.71 eV to 6.27 eV, ε₁ is negative for one polarisation and positive for another, and that is the widest of several such stretches. But to count as hyperbolic it has to be larger in size than ε₂ in both, and no such range is 0.05 eV wide. Within that stretch it comes nearest at 4.80 eV, where ε is 1.4 + 6.8i along a, 0.91 + 6.5i along b and −2.5 + 10i along c."]}, "run_times": {"this_property": ["r²SCAN single point with independent-particle optics (9 atoms, 256 k-points, 128-point k-mesh for the optics, 153 bands, k·p interpolation between the k-points): 93 s on 4 vCPUs (AMD EPYC)."]}}